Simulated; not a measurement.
{"formula": "AgCuGeSe3", "space_group": "Cc", "property": "point defect", "of": {"defect": "Ge vacancy"}, "method": {"name": "HSE06 supercell at one k-point, with the atoms held where r²SCAN left them after a search in PBEsol, and corrected for its size", "program": "VASP 6.6.1, with our DFT code for the band gap and the permittivities, and pydefect 0.10.1 for the correction", "known_error": "This sort of defect wasn't checked systematically, but donors' levels deeper than 0.1 eV were 0.3 eV from measured ones on average, and anion vacancies' 0.5 eV; those tests had no host whose gap r²SCAN closes."}, "notes": ["Charges from +2 to −4 were calculated, in a supercell of 48 atoms whose images lie 10.8 Å apart. There, at one mean-value k-point, away from Γ, VASP relaxed 42 defect structures with PBEsol, and then, with r²SCAN, the best at each charge that the defect held. A relaxation stops, often at its first step in the second functional, once it is predicted to gain under 4 meV more in the first or 8 meV in the second, and that gain is counted. One that runs out of steps may have up to 50 meV left. The size correction (after Kumagai and Oba) uses a static permittivity of 12.9 to 15.9 by axis, from our DFT code's perturbation theory with r²SCAN. That functional gives this crystal a direct gap of only 0.15 eV, so the permittivity is a rough one, from a coarse k-mesh that avoids the points of high symmetry.", "Only the nearest neighbours are listed, so longer bonds may be left out.", "The remaining notes are on the crystal's structure and ground state.", "r²SCAN puts Cu's and Ag's filled d levels too high, so such a compound's gap is typically 0.6 to 1.1 eV too narrow, and can close."], "caution": "Some of these results are doubtful; see the notes after them.", "structure": {"cell": {"a": 7.029, "b": 12.172, "c": 7.079, "beta": 111.36}, "sites": [["Ag", "4a", 0, 0.2505, 0], ["Cu", "4a", -0.0023, 0.0849, 0.4864], ["Ge", "4a", 0.0222, 0.417, 0.5151], ["Se", "4a", 0.3703, 0.0724, 0.6349], ["Se", "4a", 0.3823, 0.4305, 0.6252], ["Se", "4a", 0.4028, 0.2474, 0.103]], "relaxed_in": "r²SCAN", "starting_structure": "a calculated one from the Materials Project"}, "values": {"host_band_gap_eV": 0.45, "stable_charges": [0], "further_charges_may_be_stable": true, "transition_levels": []}, "ground_state": {"method": "r²SCAN", "program": "our DFT code", "energy_above_hull_meV_per_atom": 20, "magnetic_order": "none"}, "notes_on_the_results": {"notes": ["VASP then ran HSE06 on three of the defect's structures and on the perfect cell, with the atoms held. Those are the states that were stable in r²SCAN or might become so, and the hybrid hasn't tested any other charge. The valence-band top is the perfect cell's highest level, moved by r²SCAN's step from its k-point to the true top, and the gap of 0.5 eV is HSE06's by our DFT code.", "The defect is neutral at every Fermi level, with no level found in the gap. No positive state was found to be stable in the gap. No negative state was found to be stable in the gap.", "Counting from the valence-band top, the study from r²SCAN's energies, in the same gap, has (0/−2) unsettled at 0.42 eV.", "At a charge of 0, one Se atom nearby moves 1.9 Å, into the empty site, and then has 2 Se at 2.43 Å.", "At a charge of −2 or above, the vacancy's holes can bond the anions around it in many ways. So further starting structures brought those anions together, or moved one towards the empty site. The most promising new structures, if any, were also relaxed in r²SCAN, and count where it finds them clearly lower. A still lower one isn't ruled out. Not every starting structure settled in the search for a distortion that traps a hole at a charge of −2, so a lower state at a charge of −1 may have been missed.", "The study in r²SCAN has these doubts, which the hybrid hasn't tested. With the Fermi level at the conduction-band bottom, Cu on Ge's site and a distant vacancy of Cu together cost 1.2 eV less, so there this vacancy may turn into such a pair."]}, "run_times": {"this_property": ["Our DFT code, r²SCAN single point (12 atoms, 32 k-points): 19 s on 4 vCPUs (AMD EPYC).", "Our DFT code, HSE06 single point with band energies, 2 runs (12 atoms, 63 k-points): 5.2 min (bands at 4 k-points) and 10 min (bands at 5 k-points) on 16 vCPUs.", "Our DFT code, HSE06 single point (12 atoms, 63 k-points): 2.1 min on 16 vCPUs (AMD EPYC).", "Our DFT code, r²SCAN single point with band energies (12 atoms, 4×4×4 k-mesh, bands at 4 k-points): 10 s on 16 vCPUs (Intel Xeon).", "Our DFT code, r²SCAN DFPT permittivity and Born charges with their ground state (12 atoms, 3×3×3 k-mesh): 13 min on 4 vCPUs (AMD EPYC).", "Our DFT code, r²SCAN DFPT Γ-point phonons with their ground state (12 atoms, 3×3×3 k-mesh): 2.2 min on 4 vCPUs (AMD EPYC 9R45).", "pydefect, finite-size charge corrections, 39 runs: 2 to 3 s each on 4 vCPUs, summing to 93 s.", "Its runs, timed or not, include those on the perfect crystal, and the semilocal search for the defect's structures."]}}